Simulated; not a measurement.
{"formula": "GaI2Cl", "space_group": "P-1", "property": "band gap", "method": {"name": "HSE06, without phonons or spin–orbit coupling, but for the values that name the coupling", "program": "dft", "known_error": ""}, "notes": ["HSE06's band edges were sought on its k-mesh, at points where the ground state's bands lie at or near their edges, and where its own levels pointed to a narrower gap. So a place that symmetry doesn't fix is usually taken from those bands, and is only rough.", "The change that spin–orbit coupling makes to the gap is from HSE06 made self-consistent with it.", "Coordinates of k are in the reciprocal axes of the conventional cell."], "caution": "The crystal's structure or ground state is in some doubt; see the notes after the results.", "values": {"band_gap_eV": 3.2, "gap_type": "indirect", "valence_top_at": "near k = (0.23, 0.28, 0.18)", "conduction_bottom_at": "Γ", "least_direct_gap_eV": 3.24, "least_direct_gap_at": "Γ", "band_gap_with_spin_orbit_eV": 3.01, "gap_type_with_spin_orbit": "direct, or nearly so", "least_direct_gap_with_spin_orbit_eV": 3.01}, "structure": {"cell": {"a": 7.324, "b": 7.965, "c": 7.396, "alpha": 59.33, "beta": 60.49, "gamma": 56.86}, "sites": [["Ga", "2i", 0.0186, 0.3602, 0.3591], ["I", "2i", 0.1499, 0.6699, 0.2169], ["I", "2i", 0.339, 0.0231, 0.3073], ["Cl", "2i", 0.2626, 0.5049, 0.7626]], "relaxed_in": "r²SCAN+rVV10", "starting_structure": "a calculated one from the Open Quantum Materials Database"}, "ground_state": {"method": "r²SCAN+rVV10", "program": "dft", "energy_above_hull_meV_per_atom": 9, "band_gap_eV": 2.52, "band_gap_with_spin_orbit_eV": 2.36, "magnetic_order": "none"}, "notes_on_the_results": {"notes": ["At their nearest, the two edges' k-points lie 0.24 Å⁻¹ apart.", "The remaining notes are on the crystal's structure and ground state.", "The crystal's relaxation moved far from the starting structure."]}, "run_times": {"this_property": ["HSE06 single point with band energies, 2 runs (8 atoms): 6 s (3×3×3 k-mesh, bands at 1 k-point) and 10 s (36 k-points, bands at 8 k-points) on 16 vCPUs (AMD EPYC).", "HSE06+SOC single point with band energies (8 atoms, 3×3×3 k-mesh, bands at 1 k-point): 1.7 min on 16 vCPUs (Intel Xeon).", "Together these used 31 vCPU-minutes."]}}